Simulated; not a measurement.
{"formula": "Ce3Pt5Si", "space_group": "Imma", "property": "magnetic moments under pressure", "method": {"name": "r²SCAN, from cells of slightly less and more volume with the shape and atoms relaxed, at 0 K", "program": "dft", "known_error": "In our tests of r²SCAN on three strongly magnetic metals, the net moment's fall with pressure was within 12% of the measured one in two of them, but three times too small in YFe₂, and in 29 crystals whose d ln m/d ln V was 1 or more, another meta-GGA found no magnetic order in half, and typically differed by a factor of two in the rest."}, "notes": ["The values leave out spin–orbit coupling.", "The remaining notes are on the crystal's structure and ground state.", "r²SCAN leaves the 4f electron of trivalent Ce at the Fermi level, which can make an insulator a metal. A partly filled 4f shell has several states in r²SCAN, and a calculation can end in one that is up to 0.1 eV per atom above the lowest.", "r²SCAN can give a metal moments that are too large, or that the real one lacks, and can choose the wrong order."], "caution": "Some of these results are doubtful; see the notes after them.", "values": {"log_moment_slope_with_log_volume": null, "hydrostatic_bulk_modulus_GPa": null}, "structure": {"cell": {"a": 7.328, "b": 13.021, "c": 7.553}, "sites": [["Ce", "4e", 0, 0.25, 0.6287], ["Ce", "8h", 0, 0.0494, 0.2771], ["Pt", "4c", 0.25, 0.25, 0.25], ["Pt", "16j", 0.2018, 0.1059, 0.9369], ["Si", "4e", 0, 0.25, 0.0323]], "relaxed_in": "r²SCAN", "starting_structure": "a calculated one from the Materials Project"}, "ground_state": {"method": "r²SCAN", "program": "dft", "energy_above_hull_meV_per_atom": 3, "magnetic_order": "ferromagnetic", "kind_of_order_is_decided_in_this_method": false}, "notes_on_the_results": {"notes": ["Under pressure the cell's shape doesn't follow smoothly, so the numbers that follow may be far off, and don't count as results. With 2% less and more volume (steps of 0.02 in ln V), and the shape and atoms relaxed, in the same magnetic order, the pressure changes by +2.52 and −2.28 GPa, which is a bulk modulus of 120 GPa. Each 1% of volume changes a by 0.35%, b by 0.26% and c by 0.39%. The integral of the spin density's size, which is 0.31 μB per atom, changes by −3.64% when squeezed and by +3.25% when stretched, so d ln m/d ln V is 1.72. The net moment changes by −0.101 and +0.092 μB per formula unit.", "Its elastic constants didn't settle whether the structure is mechanically stable, and these results are for it with its symmetry kept.", "The remaining notes are on the crystal's structure and ground state.", "The magnetic order is undecided, since the lowest states are too close to rank with confidence."]}, "run_times": {"this_property": ["r²SCAN relaxation in a fixed cell, with its SCF unconverged, 9 runs (36 atoms, 128 k-points, spin-polarised): 27 to 38 min each on 16 vCPUs (AMD EPYC), summing to 4.7 h.", "r²SCAN relaxation in a fixed cell, 9 runs (36 atoms, 128 k-points, spin-polarised): from 2.7 h (5 steps) to 5.2 h (6 steps) on 32 vCPUs (Intel Xeon), summing to 34 h.", "Together these used 1168 vCPU-hours."]}}